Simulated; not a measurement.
{"formula": "TaNiP", "space_group": "Pnma", "property": "shifts of the vibrations at Γ with pressure", "method": {"name": "harmonic modes at Γ, from force constants by perturbation theory in r²SCAN, in cells with 2% less and more volume, with the shape and atoms relaxed", "program": "The DFT code, with our own scripts for the modes and their slopes", "known_error": "In our only test on a metal, Sb, the slope was nearly twice the measured one, while in 14 insulators without moments, half of 62 measured slopes, all under 10 cm⁻¹ per GPa, were met within 0.4."}, "notes": ["A Grüneisen parameter is −d ln ν/d ln V, and a slope is that times the frequency over the bulk modulus, both at zero pressure and 0 K.", "In our tests, two codes' Grüneisen parameters differed by up to 0.15 for lines above 170 cm⁻¹, and mostly by up to 0.4 for those from 90 to 150, and none under 90 was compared. For a line near 90 cm⁻¹ that pressure softens fast, they were −5.9 and −4.4.", "In our tests on 20 non-magnetic metals in r²SCAN, 1.5 times the k-points along each axis changed the highest line's Grüneisen parameter by 3% or less in 18, and by 10 and 14% in the other two.", "The k-points can move a metal's low modes far: in our tests a denser mesh raised one by half in one metal, and made a large imaginary one real in another.", "The values leave out spin–orbit coupling."], "caution": "Some of these results are doubtful; see the notes after them.", "structure": {"cell": {"a": 6.085, "b": 3.559, "c": 7.059}, "sites": [["Ta", "4c", 0.021, 0.25, 0.1656], ["Ni", "4c", 0.1512, 0.25, 0.5698], ["P", "4c", 0.2841, 0.25, 0.8777]], "relaxed_in": "r²SCAN", "starting_structure": "a calculated one from the Materials Project"}, "values": {"highest_mode_slope_cm-1_per_GPa": 2.7, "highest_mode_gruneisen_parameter": 1.56, "least_gruneisen_parameter_of_modes_from_50_cm-1": 1.5, "modes": [{"frequency_cm-1": 102, "symmetry": "B1g", "allowed_in": "Raman", "gruneisen_parameter": 3.4, "slope_cm-1_per_GPa": 1.4, "kinetic_energy_and_motion": "Ta 80%, Ni 19%"}, {"frequency_cm-1": 106, "symmetry": "Ag", "allowed_in": "Raman", "gruneisen_parameter": 1.5, "slope_cm-1_per_GPa": 0.7, "kinetic_energy_and_motion": "Ta 63%, Ni 28%"}, {"frequency_cm-1": 108, "symmetry": "B1u", "allowed_in": "infrared", "gruneisen_parameter": 2.9, "slope_cm-1_per_GPa": 1.3, "kinetic_energy_and_motion": "Ta 69%, Ni 28%"}, {"frequency_cm-1": 129, "symmetry": "B3u", "allowed_in": "infrared", "gruneisen_parameter": 2.2, "slope_cm-1_per_GPa": 1.2, "kinetic_energy_and_motion": "Ta 96%"}, {"frequency_cm-1": 133, "symmetry": "Au", "allowed_in": "neither Raman nor infrared", "gruneisen_parameter": 2.3, "slope_cm-1_per_GPa": 1.2, "kinetic_energy_and_motion": "Ta 99%"}, {"frequency_cm-1": 135, "symmetry": "B2g", "allowed_in": "Raman", "gruneisen_parameter": 2.0, "slope_cm-1_per_GPa": 1.1, "kinetic_energy_and_motion": "Ta 79%, Ni 18%"}, {"frequency_cm-1": 146, "symmetry": "Au", "allowed_in": "neither Raman nor infrared", "gruneisen_parameter": 2.9, "slope_cm-1_per_GPa": 1.7, "kinetic_energy_and_motion": "Ni 89%"}, {"frequency_cm-1": 147, "symmetry": "Ag", "allowed_in": "Raman", "gruneisen_parameter": 1.9, "slope_cm-1_per_GPa": 1.1, "kinetic_energy_and_motion": "Ta 92%"}, {"frequency_cm-1": 149, "symmetry": "B3g", "allowed_in": "Raman", "gruneisen_parameter": 2.4, "slope_cm-1_per_GPa": 1.4, "kinetic_energy_and_motion": "Ta 100%"}, {"frequency_cm-1": 163, "symmetry": "B2g", "allowed_in": "Raman", "gruneisen_parameter": 1.9, "slope_cm-1_per_GPa": 1.3, "kinetic_energy_and_motion": "Ta 99%"}, {"frequency_cm-1": 165, "symmetry": "B1g", "allowed_in": "Raman", "gruneisen_parameter": 2.0, "slope_cm-1_per_GPa": 1.3, "kinetic_energy_and_motion": "Ni 68%, P 17%, Ta 15%"}, {"frequency_cm-1": 173, "symmetry": "B3u", "allowed_in": "infrared", "gruneisen_parameter": 2.85, "slope_cm-1_per_GPa": 2.0, "kinetic_energy_and_motion": "Ni 85%"}, {"frequency_cm-1": 177, "symmetry": "B3g", "allowed_in": "Raman", "gruneisen_parameter": 2.27, "slope_cm-1_per_GPa": 1.6, "kinetic_energy_and_motion": "Ni 90%"}, {"frequency_cm-1": 187, "symmetry": "B1u", "allowed_in": "infrared", "gruneisen_parameter": 2.3, "slope_cm-1_per_GPa": 1.7, "kinetic_energy_and_motion": "Ni 63%, Ta 32%"}, {"frequency_cm-1": 188, "symmetry": "Ag", "allowed_in": "Raman", "gruneisen_parameter": 1.92, "slope_cm-1_per_GPa": 1.5, "kinetic_energy_and_motion": "Ni 62%, Ta 31%"}, {"frequency_cm-1": 189, "symmetry": "B2u", "allowed_in": "infrared", "gruneisen_parameter": 2.63, "slope_cm-1_per_GPa": 2.0, "kinetic_energy_and_motion": "Ni 71%, Ta 28%"}, {"frequency_cm-1": 201, "symmetry": "B2g", "allowed_in": "Raman", "gruneisen_parameter": 2.27, "slope_cm-1_per_GPa": 1.9, "kinetic_energy_and_motion": "Ni 94%"}, {"frequency_cm-1": 203, "symmetry": "Ag", "allowed_in": "Raman", "gruneisen_parameter": 2.25, "slope_cm-1_per_GPa": 1.9, "kinetic_energy_and_motion": "Ni 84%"}, {"frequency_cm-1": 212, "symmetry": "B1u", "allowed_in": "infrared", "gruneisen_parameter": 2.09, "slope_cm-1_per_GPa": 1.8, "kinetic_energy_and_motion": "Ni 61%, Ta 28%"}, {"frequency_cm-1": 215, "symmetry": "B2g", "allowed_in": "Raman", "gruneisen_parameter": 2.55, "slope_cm-1_per_GPa": 2.2, "kinetic_energy_and_motion": "Ni 84%"}, {"frequency_cm-1": 220, "symmetry": "B3u", "allowed_in": "infrared", "gruneisen_parameter": 2.33, "slope_cm-1_per_GPa": 2.1, "kinetic_energy_and_motion": "Ni 74%, Ta 19%"}, {"frequency_cm-1": 321, "symmetry": "B1u", "allowed_in": "infrared", "gruneisen_parameter": 2.3, "slope_cm-1_per_GPa": 3.0, "kinetic_energy_and_motion": "P 75%, Ni 24%; stretches Ni–P"}, {"frequency_cm-1": 343, "symmetry": "B2g", "allowed_in": "Raman", "gruneisen_parameter": 1.93, "slope_cm-1_per_GPa": 2.7, "kinetic_energy_and_motion": "P 95%; stretches Ni–P"}, {"frequency_cm-1": 347, "symmetry": "Ag", "allowed_in": "Raman", "gruneisen_parameter": 2.08, "slope_cm-1_per_GPa": 2.9, "kinetic_energy_and_motion": "P 83%; stretches Ni–P"}, {"frequency_cm-1": 350, "symmetry": "B3u", "allowed_in": "infrared", "gruneisen_parameter": 1.95, "slope_cm-1_per_GPa": 2.8, "kinetic_energy_and_motion": "P 92%; stretches Ni–P"}, {"frequency_cm-1": 359, "symmetry": "B3g", "allowed_in": "Raman", "gruneisen_parameter": 2.32, "slope_cm-1_per_GPa": 3.4, "kinetic_energy_and_motion": "P 90%; stretches Ni–P"}, {"frequency_cm-1": 364, "symmetry": "B2u", "allowed_in": "infrared", "gruneisen_parameter": 2.17, "slope_cm-1_per_GPa": 3.2, "kinetic_energy_and_motion": "P 87%; stretches Ni–P"}, {"frequency_cm-1": 366, "symmetry": "B3u", "allowed_in": "infrared", "gruneisen_parameter": 1.86, "slope_cm-1_per_GPa": 2.8, "kinetic_energy_and_motion": "P 87%; stretches Ni–P"}, {"frequency_cm-1": 370, "symmetry": "Au", "allowed_in": "neither Raman nor infrared", "gruneisen_parameter": 2.13, "slope_cm-1_per_GPa": 3.2, "kinetic_energy_and_motion": "P 90%; stretches Ni–P"}, {"frequency_cm-1": 370, "symmetry": "B1g", "allowed_in": "Raman", "gruneisen_parameter": 2.28, "slope_cm-1_per_GPa": 3.4, "kinetic_energy_and_motion": "P 82%; stretches Ni–P"}, {"frequency_cm-1": 380, "symmetry": "Ag", "allowed_in": "Raman", "gruneisen_parameter": 1.84, "slope_cm-1_per_GPa": 2.8, "kinetic_energy_and_motion": "P 87%; stretches Ni–P"}, {"frequency_cm-1": 408, "symmetry": "B1u", "allowed_in": "infrared", "gruneisen_parameter": 1.6, "slope_cm-1_per_GPa": 2.6, "kinetic_energy_and_motion": "P 94%; stretches Ni–P"}, {"frequency_cm-1": 419, "symmetry": "B2g", "allowed_in": "Raman", "gruneisen_parameter": 1.56, "slope_cm-1_per_GPa": 2.7, "kinetic_energy_and_motion": "P 97%; stretches Ni–P"}], "bulk_modulus_GPa": 247, "percent_change_of_axes_for_1_percent_of_volume": {"a": 0.34, "b": 0.28, "c": 0.38}}, "ground_state": {"method": "r²SCAN", "program": "dft", "energy_above_hull_meV_per_atom": 0, "magnetic_order": "none"}, "notes_on_the_results": {"notes": ["If it's really a metal, free electrons largely hide the infrared lines.", "A separate calculation of its harmonic spectrum, by frozen waves, found no imaginary mode at its own wavevectors."]}, "run_times": {"this_property": ["r²SCAN relaxation in a fixed cell, 6 runs (12 atoms, 588 k-points): from 15 s (2 steps) to 22 s (4 steps) on 16 vCPUs (AMD EPYC), summing to 1.8 min.", "r²SCAN DFPT Γ-point phonons with their ground state, 3 runs (12 atoms, 588 k-points): 21 to 27 min each on 16 vCPUs (AMD EPYC), summing to 71 min.", "Together these used 19 vCPU-hours."]}}